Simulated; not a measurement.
{"formula": "Mg2Ni2RuZn5", "space_group": "P4/mbm", "property": "relaxed structure and formation energy", "method": {"name": "r²SCAN", "program": "dft", "known_error": "On magnetic metals in our tests, it missed measured formation enthalpies by 0.08 eV per atom and volumes by 2% on average. Its competing phases and elements may have used any of our builds. Put on one zero, their energies agreed within 0.13 meV per atom in nine of ten, but about one magnetic run in fifty ended in another state."}, "notes": ["A learned potential took the relaxation's first steps, and DFT finished it. No distortion of lower symmetry was looked for, except any that an order of spins or orbitals brings, so the crystal may be unstable against one.", "The hull is built from a list of measured and predicted phases of these elements, in the same method. Most of those were relaxed by a learned potential and then loosely by DFT, which in a few left the potential's cell as it was.", "In our tests the cohesive energies of 22 transition metals missed by 0.4 eV per atom on average, and a compound carries its elements' errors in proportion.", "The states at the Fermi level are averaged over about 0.1 eV.", "A label such as Zn1 counts that element's sites, in the structure's order.", "Our list of phases has no other structure of this formula, so none was compared.", "The calculation leaves out spin–orbit coupling, which is strong on Ru, and can change or remove the moments, and with them the order and any gap.", "r²SCAN can give a metal moments that are too large, or that the real one lacks, and can choose the wrong order."], "structure": {"cell": {"a": 8.587, "c": 3.821}, "sites": [["Mg", "4g", 0.1766, 0.6766, 0], ["Ni", "4g", 0.3818, 0.8818, 0], ["Ru", "2a", 0, 0, 0], ["Zn", "2c", 0, 0.5, 0.5], ["Zn", "8j", 0.0691, 0.2034, 0.5]], "relaxed_in": "r²SCAN", "before_relaxation": {"source": "a calculated one from the Alexandria database", "space_group": "P4/mbm", "cell": {"a": 8.671, "c": 3.88}, "sites": [["Mg", "4g", 0.1765, 0.6765, 0], ["Ni", "4g", 0.3814, 0.8814, 0], ["Ru", "2a", 0, 0, 0], ["Zn", "2c", 0, 0.5, 0.5], ["Zn", "8j", 0.0698, 0.2023, 0.5]]}}, "values": {"formation_energy_eV_per_atom": -0.192, "energy_above_hull_meV_per_atom": 52, "cohesive_energy_eV_per_atom": 2.83, "band_gap_eV": 0.0, "states_at_fermi_level_per_eV_per_atom": 0.29, "unenhanced_sommerfeld_coefficient_mJ_per_K2_per_mol_of_atoms": 0.67, "density_g_per_cm3": 7.0, "volume_Å3_per_atom": 14.09, "magnetic_order": "ferromagnetic", "kind_of_order_is_decided_in_this_method": true, "net_moment_μB_per_formula_unit": 1.2, "dimensions_of_bonding": 3, "is_polar": false, "nearest_neighbours_Å": {"Ni–Zn": 2.39, "Mg–Ni": 2.49, "Ru–Zn": 2.66}, "neighbours": {"Mg": "3 Ni (1 at 2.49 and 2 at 2.58 Å), 10 Zn (2 at 2.87, 4 at 2.91 and 4 at 3.03 Å) and 2 Ru at 3.16 Å", "Ni": "6 Zn (2 at 2.39 and 4 at 2.49 Å), 3 Mg (1 at 2.49 and 2 at 2.58 Å) and 1 Ni at 2.87 Å", "Ru": "8 Zn at 2.66 Å and 4 Mg at 3.16 Å", "Zn1": "4 Ni at 2.39 Å, 4 Zn at 2.62 Å and 4 Mg at 2.87 Å", "Zn2": "2 Ni at 2.49 Å, 4 Zn (2 at 2.61, 1 at 2.62 and 1 at 2.76 Å), 2 Ru at 2.66 Å and 4 Mg (2 at 2.91 and 2 at 3.03 Å)"}, "shortest_distances_of_other_pairs_Å": {"Ni–Ru": 3.43, "Mg–Mg": 3.82, "Ru–Ru": 3.82}, "lowest_mixture_of_other_formulas": [{"formula": "Mg2RuZn3", "space_group": "R-3m", "share_of_atoms": 0.6, "formation_energy_eV_per_atom": -0.238, "structure_is_from": "Alexandria"}, {"formula": "NiZn", "space_group": "P4/mmm", "share_of_atoms": 0.4, "formation_energy_eV_per_atom": -0.254, "structure_is_from": "the Materials Project"}], "energy_above_that_mixture_meV_per_atom": 52}, "notes_on_the_results": {"notes": ["The formation energy is relative to hcp Mg, ferromagnetic fcc Ni, hcp Ru and hcp Zn.", "Its electrons could fill whole bands, but these overlap the next by at least 1.85 eV."]}, "run_times": {"relaxation_and_ground_state": ["The learned potential PET-OMat, first guess at the structure, which DFT may not use (20 atoms): 7 s on 4 vCPUs (AMD EPYC).", "r²SCAN single point, 4 runs (20 atoms): from 8 s (108 k-points, light settings) to 24 s (32 k-points, spin-polarised) on 4 vCPUs, summing to 62 s.", "r²SCAN single point, 7 runs (spin-polarised): from 11 s (20 atoms, 108 k-points, light settings) to 2.3 min (80 atoms, 28 k-points, light settings) on 16 vCPUs (Intel Xeon), summing to 5.9 min.", "r²SCAN relaxation, 3 runs (20 atoms, spin-polarised): from 34 s (288 k-points, 4 steps) to 61 s (126 k-points, 6 steps) on 16 vCPUs (Intel Xeon), summing to 2.5 min.", "r²SCAN single point, 2 runs (40 atoms, spin-polarised, light settings): 74 s (54 k-points) and 4.6 min (90 k-points) on 16 vCPUs (Intel Xeon).", "r²SCAN single point with band energies (20 atoms, 288 k-points, bands at 103 k-points, spin-polarised): 74 s on 16 vCPUs (Intel Xeon).", "Together these used 4.2 vCPU-hours."]}}